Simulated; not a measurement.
{"formula": "CsTiI3", "space_group": "C2/c", "property": "a calculation that gave no result", "of": {"calculation": "the electrons' response", "settings": {"functional": "hse06"}}, "method": {"name": "the electrons' response in HSE06, for the crystal as relaxed in r²SCAN+U+rVV10 (U = 1.4 eV on Ti)", "program": "dft"}, "notes": ["The remaining notes are on the crystal's structure and ground state.", "In our tests on five chlorides and bromides, the gap in r²SCAN with a U was up to 1.5 eV too narrow.", "r²SCAN+U+rVV10 can choose the wrong magnetic order, or give one to a crystal that really has none.", "With a U, an order of the d orbitals can distort a crystal far more than it really does."], "structure": {"cell": {"a": 8.196, "b": 14.181, "c": 6.854, "beta": 90.82}, "sites": [["Cs", "4e", 0, 0.3337, 0.25], ["Ti", "4a", 0, 0, 0], ["I", "4e", 0, 0.833, 0.25], ["I", "8f", 0.2499, 0.4158, 0.744]], "relaxed_in": "r²SCAN+U+rVV10 (U = 1.4 eV on Ti)", "starting_structure": "a calculated one from the Materials Project"}, "ground_state": {"method": "r²SCAN+U+rVV10", "program": "dft", "energy_above_hull_meV_per_atom": 0, "magnetic_order": "antiferromagnetic"}, "notes_on_the_results": {"notes": ["It was stopped before it finished.", "The remaining notes are on the crystal's structure and ground state.", "The crystal's relaxation began in space group P6_3/mmc with 10 atoms in the primitive cell, and didn't keep that symmetry."]}, "run_times": {"this_calculation": ["HSE06 single point (20 atoms, 9 k-points, spin-polarised): 1.9 h on 16 vCPUs (Intel Xeon).", "HSE06 DFPT permittivity and Born charges with their ground state, unfinished (20 atoms, 9 k-points, spin-polarised): 10 h on 32 vCPUs (Intel Xeon).", "Together these used 351 vCPU-hours."]}}